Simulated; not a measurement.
{"property": "XPS core-level shifts at a defect", "host": "diamond", "formula": "C", "space_group": "Fd-3m", "defect": "Si on a site of C next to an interstitial H", "symbol": "Si_C–H_i(-1)", "charge": -1, "series": ["Core-level shifts of Si in diamond", "Core-level shifts of the host's atoms around a guest on a site of C next to an interstitial H in diamond"], "method": "Every value is calculated by DFT, and not measured, in the plane-wave PAW program VASP 6.6.1. The cell has 216 sites, on a lattice from r²SCAN in our DFT code, with one mean-value k-point, a cutoff of 410 eV and the PAW files C, H and Si_GW. The start is the lowest state of this charge in an earlier search of many sites, shapes and spins, in r²SCAN and HSE06. Its relaxation is in the meta-GGA r²SCAN, as a closed shell. That state's bonds, charges and core levels are used to choose at most three atoms, within 5.5 Å of the defect. On that structure, r²SCAN, the screened hybrid HSE06 and the GGA PBEsol give each one's binding energy as the difference of two total energies (ΔSCF), without and with a whole core hole. Its electron leaves the cell, the valence electrons relax, and the atoms and the other core electrons are held. The hole has no spin, and there is no spin–orbit coupling. Such an energy holds a constant of the PAW file, so only its shift is given, from a reference in the same supercell. Our own code aligns each cell with the perfect one by its far atoms' core levels, and takes out the potential of a charged defect's images, as Kumagai and Oba's point charges (Phys. Rev. B 89, 195205) in the crystal's calculated static permittivity. The warm-ups start from neutral atoms' density, which in a charged cell draws a harmless warning from VASP's mixer (BRMIX).", "definitions": "A positive shift is to a higher binding energy. It's that between two peaks of one sample, with one Fermi level, in the limit of few defects. A defect that moves the Fermi level also moves all the peaks together, which isn't counted. A charged defect's own potential is counted, with no screening by free carriers or by a nearby defect of the other sign. The initial-state part is from the Kohn–Sham core level in the ground state, and the screening part is the rest, which is negative where the electrons screen the hole better than at the reference. The final state is the one that an SCF with a closed shell reached, and there are no satellites, widths or intensities. Few atoms lie beside a dilute defect, so a shift doesn't show that its peak could be seen. A small v is a vacancy.", "lab_check": "This method missed its lab check, whose mark was a mean miss of 25%. On 36 shifts of a host's atom with one or two known bonds changed, r²SCAN's mean miss was 0.63 eV, or 56% of the measured shifts' mean size (59% in HSE06 and 52% in PBEsol). Of the 34 that were measured at 0.3 eV or more, it gave 33 the right sign and 1 almost no shift, but it gave the smaller shift of Si–H in silicon the wrong sign. All are lines of O, C, Si, Ge or As, so no metal's line was checked, and none was measured at a lone defect in a bulk crystal. They are of the same bond at a surface, at an interface or in a film, where its strain, screening and charge differ. Our shift was too large in 13 of the 14 where our defect was charged (mostly O–H), and too small in 15 of the 22 where it was neutral. On 6 shifts between two forms of a guest, mostly in heavily doped or implanted samples, r²SCAN's mean miss was 2.55 eV (89%), with every sign right. Most of that miss is from two shifts in SiO₂ between forms of opposite charge, which it made about 2.5 times too large.", "known_error": "In our tests in r²SCAN, a cell about twice as large moved 35 shifts at 16 charged defects by a mean 0.02 eV (1.5% of their mean size) and at most 0.08, and 12 shifts at 6 neutral ones by a mean 0.04 eV (6%) and at most 0.15, at a deep defect in silicon. A cutoff of 600 eV with harder PAW files for the light elements moved 20 shifts by a mean 0.01 eV (0.7%). Like atoms' core levels in the perfect cells differ by up to 0.04 eV, and mostly by under 0.01, so a shift of under 0.1 eV means little. Searching 61 defects again, with three times the random moves, found a lower state at 7 of their 183 stable charges (4%).", "notes": ["H has no core level.", "With one k-point, atoms that should be alike beside a deep defect in silicon can differ in their places and shifts, and the most shifted of them is the one given. This host has shown the same error.", "In our tests on a few gas molecules, the frozen core of this PAW file for Si made Si 2p shifts about 10% larger than all-electron ΔSCF's in PySCF with bonds to F or Cl, and about 20% with bonds to O."], "lines": [{"line": "Si 2p", "atom": "Si1", "which": "the defect's own Si", "neighbours_in_r²SCAN": "1 H at 1.39 Å and 4 C at 1.74 to 1.78 Å", "against": "the line of Si_C(0) in the same crystal", "shift_eV": {"r²SCAN": -2.19, "HSE06": -2.26, "PBEsol": -2.12}, "agreement_between_methods": "The three methods agree on the sign. They span 0.14 eV, or 6% of their mean size.", "parts_in_r²SCAN_eV": {"initial_state": -1.96, "screening": -0.23}, "alignment_and_images_included_in_r²SCAN_eV": -0.61, "reference_sites_in_r²SCAN": [{"neighbours": "4 C at 1.72 Å"}]}, {"line": "C 1s", "atom": "C7", "which": "the C whose bonds the defect changes most, or one of several such, which is on or near a site of its own, 1.7 Å from the nearest part of the defect", "neighbours_in_r²SCAN": "3 C at 1.49 to 1.54 Å and 1 Si at 1.74 Å", "against": "the line of C in the perfect crystal", "shift_eV": {"r²SCAN": -2.66, "HSE06": -2.74, "PBEsol": -2.56}, "agreement_between_methods": "The three methods agree on the sign. They span 0.18 eV, or 7% of their mean size.", "parts_in_r²SCAN_eV": {"initial_state": -2.65, "screening": -0.01}, "alignment_and_images_included_in_r²SCAN_eV": -0.52, "reference_sites_in_r²SCAN": [{"neighbours": "4 C at 1.54 Å"}]}], "structure_in_r²SCAN": {"shape": "One Si lies on a 4-fold site of C, with 1 H at 1.39 Å and 4 C at 1.74 to 1.78 Å. One H lies between the sites, with 1 Si at 1.39 Å and 9 C at 1.61 to 1.94 Å. Those two atoms are 1.39 Å apart.", "largest_force_eV_per_Å": 0.02, "triplet_above_the_closed_shell_at_this_structure_and_k_point_eV": 2.66, "nearest_and_most_shifted_atoms": {"columns": "atom, x, y and z (Å from the defect's middle), and initial-state shift (eV; C 1s and Si 2p) from its own site in the perfect crystal, or for one of the defect's own atoms from its reference", "rows": ["Si1 -0.401 0.401 -0.403 -1.96", "H2 0.401 -0.401 0.404 –", "C3 1.356 0.492 1.352 -0.84", "C4 -0.492 -1.356 1.352 -0.84", "C5 1.355 -1.355 -0.495 -0.82", "C6 -1.520 -0.546 0.540 -2.65", "C7 0.546 1.520 0.540 -2.65", "C8 0.544 -0.544 -1.523 -2.63", "C9 -1.426 1.426 -1.430 -2.39", "C10 0.428 -0.428 2.234 -0.82", "C11 2.238 -0.427 0.424 -0.82", "C12 0.427 -2.238 0.425 -0.82", "C13 -0.439 2.290 1.358 -0.77", "C14 -2.290 0.438 1.358 -0.77", "C15 -0.439 -1.361 -2.294 -0.77", "C16 1.361 0.439 -2.294 -0.77", "C17 2.250 1.361 2.245 -1.02", "C18 -1.361 -2.250 2.245 -1.02", "C19 2.248 -2.248 -1.364 -1.01"]}, "references": {"Si_C(0)": "One Si lies on a 4-fold site of C, with 4 C at 1.72 Å."}, "primitive_cell_Å": ["0.0000 1.7799 -1.7799", "-1.7799 -1.7799 0.0000", "0.0000 1.7799 1.7799"], "supercell_matrix": [[-3, 0, 3], [-3, 0, -3], [-3, -6, -3]], "nearest_image_Å": 10.7}, "run_times": ["r²SCAN relaxation in VASP, with core levels and a triplet's single point (217 atoms): 345 s on 16 vCPUs (AMD EPYC).", "r²SCAN relaxation of the perfect cell in VASP, with core levels and Bader charges (216 atoms): 156 s on 16 vCPUs (AMD EPYC).", "r²SCAN relaxation in VASP, with core levels, a triplet's single point and Bader charges (216 atoms): 265 s on 16 vCPUs (AMD EPYC).", "r²SCAN single point in VASP, and its Bader charges in critic2 (216 atoms): 141 s on 16 vCPUs (AMD EPYC).", "r²SCAN single points without a core hole and with each, in VASP, from a semilocal warm-up, 3 runs (216 to 217 atoms): 120 to 211 s each on 16 vCPUs (AMD EPYC).", "HSE06 single point without a core hole, in VASP, from a semilocal warm-up, 3 runs (216 to 217 atoms): 224 to 385 s each on 16 vCPUs (AMD EPYC, Intel Xeon).", "HSE06 single point with a core hole, in VASP, from a semilocal warm-up, 4 runs (216 to 217 atoms): 319 to 551 s each on 16 vCPUs (AMD EPYC).", "PBEsol single points without a core hole and with each, in VASP, from a semilocal warm-up, 3 runs (216 to 217 atoms): 136 to 226 s each on 16 vCPUs (AMD EPYC).", "PBEsol single point without a core hole, in VASP, from a semilocal warm-up (216 atoms): 80 s on 16 vCPUs (AMD EPYC)."]}